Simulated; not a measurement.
{"formula": "Bi2PdZrO6", "space_group": "C2", "property": "effective masses", "method": {"name": "r²SCAN without spin–orbit coupling or phonons, as the bare bands' conductivity masses, averaged over each edge's carriers at 300 K", "program": "The DFT code and BoltzTraP2 26.3.1", "known_error": "We have no test on the edges of a gap that may lie between d levels, whose masses depend strongly on the functional."}, "notes": ["A carrier's mass is the harmonic mean over directions.", "The distance to the next band is the least at one k-point, among the states within 0.1 eV of the edge.", "Spin–orbit coupling on its heavy atoms can change the masses markedly.", "Coordinates of k are in the reciprocal axes of the conventional cell.", "The remaining notes are on the crystal's structure and ground state.", "In our tests on compounds of Rh, Ir, Pd, Pt or Au with oxygen or a halogen, the gap in r²SCAN was typically 30 to 50% narrower than HSE06's, which may itself be too wide."], "caution": "Some of these results are doubtful; see the notes after them.", "values": {"electron_mass_mₑ": 1.1, "electron_masses_by_direction_mₑ": {"along b": 0.62, "at 2° from c": 1.0, "at 2° from the normal to the bc plane": 13}, "electron_density_of_states_mass_mₑ": 2.5, "effective_density_of_conduction_states_at_300_K_per_cm3": 1e+20, "conduction_bottom_at": "near k = (0, 0.53, 0.5)", "distance_to_the_next_conduction_band_eV": 1.44, "hole_mass_mₑ": 1.6, "hole_masses_by_direction_mₑ": {"along b": 1.1, "along c": 1.8, "normal to the bc plane": 2.5}, "hole_density_of_states_mass_mₑ": 2.6, "effective_density_of_valence_states_at_300_K_per_cm3": 1.1e+20, "valence_top_at": "zone-boundary point k = (0.5, 0.5, 0)", "distance_to_the_next_valence_band_eV": 0.46}, "structure": {"cell": {"a": 10.788, "b": 5.558, "c": 5.013, "beta": 109.64}, "sites": [["Bi", "4c", 0.2418, 0, 0.7317], ["Pd", "2a", 0, 0.9525, 0], ["Zr", "2b", 0, 0.4407, 0.5], ["O", "4c", 0.0864, 0.6979, 0.3004], ["O", "4c", 0.0894, 0.1953, 0.3003], ["O", "4c", 0.181, 0.3901, 0.813]], "relaxed_in": "r²SCAN", "starting_structure": "a calculated one from the Alexandria database"}, "ground_state": {"method": "r²SCAN", "program": "dft", "energy_above_hull_meV_per_atom": 109, "magnetic_order": "none"}, "notes_on_the_results": {"notes": ["The gap of these bands, 1.42 eV, is well under HSE06's with spin–orbit coupling, 2.47, so their edges may be other states than the real ones, or have other shapes."]}, "run_times": {"this_property": ["r²SCAN single point with band energies, 2 runs (10 atoms, 72 k-points): 8 s (bands at 1 k-point) and 17 s (bands at 112 k-points) on 4 vCPUs (AMD EPYC).", "r²SCAN single point with band energies, 4 runs (10 atoms, 72 k-points): from 13 s (bands at 264 k-points) to 20 s (bands at 320 k-points) on 16 vCPUs (AMD EPYC), summing to 62 s.", "BoltzTraP2, band interpolation and Boltzmann transport (10 atoms, 3 bands, 627 irreducible k-points): 7 s on 4 vCPUs (AMD EPYC).", "Together these used 19 vCPU-minutes."]}}